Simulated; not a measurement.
{"formula": "NaAgMgF4", "space_group": "Imma", "property": "refractive index and optical absorption", "method": {"name": "r²SCAN by independent particles, moved to HSE06's gap, without excitons, local fields, phonons or spin–orbit coupling", "program": "dft", "known_error": "In our tests on 54 crystals with direct gaps over 1.2 eV, it missed the refractive index measured below the gap by 3% on average, while Abbe numbers were about a quarter too high, and absorption near the edge was often only half the measured."}, "notes": ["The onsets rest on HSE06's gap, which is too narrow in such halides, and leave out excitons, which lower a real edge and so take back part of that error. In our tests on five, that gap lay from 1.5 eV under the measured edge of absorption to 0.3 above it.", "The remaining notes are on the crystal's structure and ground state.", "r²SCAN puts Cu's and Ag's filled d levels too high, so such a compound's gap is typically 1 to 2 eV too narrow, and can close."], "caution": "Some of these results are doubtful; see the notes after them.", "structure": {"cell": {"a": 6.159, "b": 6.611, "c": 9.471}, "sites": [["Na", "4a", 0, 0, 0], ["Ag", "4e", 0, 0.25, 0.6302], ["Mg", "4c", 0.25, 0.25, 0.25], ["F", "8h", 0, 0.0514, 0.2433], ["F", "8i", 0.2381, 0.25, 0.0439]], "relaxed_in": "r²SCAN", "starting_structure": "a calculated one from the Alexandria database"}, "values": {"refractive_index_at_long_wavelengths": 1.46, "electronic_permittivity": 2.12, "refractive_index_at_589_nm": 1.47, "refractive_index_at_589_nm_by_polarisation": {"along a": 1.47, "along b": 1.46, "along c": 1.47}, "birefringence_at_long_wavelengths": 0.012, "birefringence_at_589_nm": 0.013, "abbe_number": 57, "onset_of_direct_absorption_at_1_per_μm_eV": 4.77, "onset_above_band_gap_eV": 0.6, "onset_of_direct_absorption_at_10_per_μm_eV": 7.21, "direct_absorption_at_589_nm_per_μm": 0, "efficiency_of_an_ideal_solar_cell_0.5_μm_thick_by_direct_absorption_percent": 0.0}, "ground_state": {"method": "r²SCAN", "program": "dft", "energy_above_hull_meV_per_atom": 63, "magnetic_order": "none"}, "notes_on_the_results": {"notes": ["Every transition is moved up by 1.51 eV, which makes the least direct gap 4.17 eV, as in HSE06. That is also its band gap.", "The transition across r²SCAN's least direct gap, at Γ, is forbidden or nearly so: its Kane energy 2|p|²/m is under 0.01 eV. No transition at that point up to 3.0 eV higher has a mean Kane energy of 1 eV.", "Direct absorption that is under 1 per μm, but can still matter in a thick piece, begins at the least direct gap of 4.17 eV.", "Some polarisation reaches 1 per μm at 4.47 eV, and at 4.89 eV all of them do, a spread of 0.42 eV. By axis, it is first reached at 4.83 eV along a, 4.47 eV along b and 4.89 eV along c.", "Up to 11 eV, the mean ε₂, smoothed by 0.1 eV, has a peak of 1.2 at 9.1 eV.", "Spin–orbit coupling, which is left out, narrows the band gap by 0.09 eV, and may move the onsets by as much."]}, "run_times": {"this_property": ["HSE06 single point with band energies (14 atoms, 48 k-points, bands at 3 k-points): 23 s on 16 vCPUs (Intel Xeon).", "r²SCAN single point with independent-particle optics (14 atoms, 108 k-points, 54-point k-mesh for the optics, 108 bands, k·p interpolation between the k-points): 24 s on 4 vCPUs (AMD EPYC).", "r²SCAN single point with independent-particle optics (14 atoms, 108 k-points, 1 k-point for the optics, 23 empty bands): 14 s on 4 vCPUs (Intel Xeon).", "Together these used 8.7 vCPU-minutes."]}}